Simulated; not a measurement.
{"formula": "CsYSnI6", "space_group": "P312", "property": "refractive index and optical absorption", "method": {"name": "r²SCAN+rVV10 by independent particles, moved to HSE06's gap, without excitons, local fields, phonons or spin–orbit coupling", "program": "dft", "known_error": "In our tests on 54 crystals with direct gaps over 1.2 eV, it missed the refractive index measured below the gap by 3% on average, while Abbe numbers were about a quarter too high, and absorption near the edge was often only half the measured."}, "notes": ["If p, d or f levels of I form a band edge, spin–orbit coupling mixes them, which can shrink the spread between polarisations.", "The onsets share the error of HSE06's gap. In our tests on 31 oxides and halides of Zn, Cd, Ga, In, Ge, Sn or Sb, HSE06's gap was nearly always narrower than the measured one, by 0.55 eV on average.", "Coordinates of k are in the reciprocal axes of the conventional cell.", "The remaining notes are on the crystal's structure and ground state.", "The gap of a halide in r²SCAN+rVV10 is typically 25 to 35% too narrow, by our tests.", "With spin–orbit coupling a gap in r²SCAN+rVV10 is usually too narrow, so it needn't be nearer the real one than the gap without."], "caution": "Some of these results are doubtful; see the notes after them.", "values": {"refractive_index_at_long_wavelengths": 2.06, "electronic_permittivity": 4.24, "refractive_index_at_589_nm": 2.19, "refractive_index_at_589_nm_by_polarisation": {"across c": 2.22, "along c": 2.12}, "birefringence_at_long_wavelengths": 0.06, "birefringence_at_589_nm": 0.098, "abbe_number": 10, "onset_of_direct_absorption_at_1_per_μm_eV": 3.43, "onset_above_band_gap_eV": 0.0, "onset_of_direct_absorption_at_10_per_μm_eV": 3.5, "direct_absorption_at_589_nm_per_μm": 0, "efficiency_of_an_ideal_solar_cell_0.5_μm_thick_by_direct_absorption_percent": 1.5}, "structure": {"cell": {"a": 8.068, "c": 7.876}, "sites": [["Cs", "1a", 0, 0, 0], ["Y", "1d", "1/3", "2/3", 0.5], ["Sn", "1f", "2/3", "1/3", 0.5], ["I", "6l", 0.0121, 0.3879, 0.2709]], "relaxed_in": "r²SCAN+rVV10", "starting_structure": "a calculated one from the Alexandria database"}, "ground_state": {"method": "r²SCAN+rVV10", "program": "dft", "energy_above_hull_meV_per_atom": 44, "magnetic_order": "none"}, "notes_on_the_results": {"notes": ["Every transition is moved up by 0.47 eV, which makes the least direct gap 3.43 eV, as in HSE06. That is also its band gap.", "The transition across r²SCAN+rVV10's least direct gap, at a point near k = (0.66, −0.32, 0.31), is allowed: its Kane energy 2|p|²/m is 1.89 eV, as a mean over polarisations (2.8 across c and 0.00 along c).", "Some polarisation reaches 1 per μm at 3.43 eV, and at 3.67 eV all of them do, a spread of 0.24 eV. By axis, it is first reached at 3.43 eV across c and 3.67 eV along c.", "Up to 10 eV, the mean ε₂, smoothed by 0.1 eV, has 5 peaks, of which the lowest in energy and the most prominent are 5.9 at 3.7 eV, 6.6 at 5.1 eV, 5.0 at 6.4 eV and 3.6 at 9.2 eV.", "Spin–orbit coupling, which is left out, narrows the least direct gap by 0.27 eV, and may move the onsets by as much."]}, "run_times": {"this_property": ["HSE06 single point with band energies (9 atoms, 3×3×3 k-mesh, bands at 5 k-points): 1.7 min on 16 vCPUs (Intel Xeon).", "r²SCAN+rVV10 single point with independent-particle optics (9 atoms, 4×4×4 k-mesh, 145 bands, k·p interpolation between the k-points): 1.8 min on 4 vCPUs (Intel Xeon).", "r²SCAN+rVV10 single point with independent-particle optics (9 atoms, 4×4×4 k-mesh, 1 k-point for the optics, 32 empty bands): 68 s on 4 vCPUs (Intel Xeon).", "Together these used 40 vCPU-minutes."]}}